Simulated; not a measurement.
{"formula": "ZnCo4S8", "space_group": "F-43m", "property": "Bader charges", "method": {"name": "r²SCAN, with Bader's analysis of the density", "program": "our DFT code", "known_error": "In our tests on over 100 crystals, our DFT code's and VASP's mean charges of an element differed by 0.01 e in the median, and by about 0.3 e at most, in perchlorates, where our DFT code's match a calculation with all the electrons."}, "notes": ["Sites are numbered by element in the order of the structure's list, and are given only where an element's atoms differ by 0.05 e or more.", "A Bader charge is not an oxidation state: in a salt it's usually smaller, and in an alloy it also counts how the atoms share the space.", "Our own script averages the atoms' charges, and gives any maximum of the density on a bond between two like atoms of a non-metal or metalloid to those atoms.", "Electrons between the atoms, as in an electride, count as an atom's unless the density has a maximum there."], "structure": {"cell": {"a": 9.476}, "sites": [["Zn", "4a", 0, 0, 0], ["Co", "16e", 0.3776, 0.3776, 0.3776], ["S", "16e", 0.1389, 0.1389, 0.1389], ["S", "16e", 0.6122, 0.6122, 0.6122]], "relaxed_in": "r²SCAN", "starting_structure": "a calculated one from the Alexandria database"}, "values": {"mean_charges_e": {"Zn": 0.92, "Co": 0.79, "S": -0.51}, "charges_of_unlike_sites_e": {"S1": -0.6, "S2": -0.42}, "mean_basin_volumes_Å3": {"Zn": 13.1, "Co": 9.1, "S": 20.4}}, "ground_state": {"method": "r²SCAN", "program": "our DFT code", "energy_above_hull_meV_per_atom": 81, "magnetic_order": "none"}, "run_times": {"this_property": ["Our DFT code, r²SCAN single point with Bader charges (13 atoms, 432 k-points): 38 s on 4 vCPUs (Intel Xeon)."]}}